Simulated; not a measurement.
{"formula": "Ta2Sb2S7", "space_group": "Imm2", "property": "point defect", "of": {"defect": "Cl on S's site", "site": ["S", "4d", 0, 0.3909, 0.5844]}, "method": {"name": "DD-RSH-CAM supercell at one k-point, with the atoms held where r²SCAN+rVV10 left them after a search in PBEsol, and corrected for its size", "program": "VASP 6.6.1, with our DFT code for the band gap and the permittivities, and pydefect 0.10.1 for the correction", "known_error": "Seventeen donors' levels were 0.19 eV from measured ones on average, but the six deeper than 0.1 eV were 0.4 off and the worst 1.7."}, "notes": ["Charges from +1 to −1 were calculated, in a supercell of 55 atoms whose images lie 12.2 Å apart. There, at one mean-value k-point, away from Γ, VASP relaxed twelve defect structures with PBEsol, and then, with r²SCAN+rVV10, the best at each charge that the defect held. A relaxation stops, often at its first step in the second functional, once it is predicted to gain under 4 meV more in the first or 8 meV in the second, and that gain is counted. One that runs out of steps may have up to 50 meV left. The size correction (after Kumagai and Oba) uses a static permittivity of 10 to 81 by axis. Of three sites it is on the one that is lowest at a charge of +1, by 0.28 and 0.28 eV in PBEsol. Its other charges were started only there, and on another site its levels may differ. Of the four sites that S has, only three were calculated.", "Only the nearest neighbours are listed, so longer bonds may be left out.", "A shallow level's depth isn't the hybrid's own, since the model takes its mass and permittivity from the study in r²SCAN."], "caution": "Some of these results are doubtful; see the notes after them.", "values": {"host_band_gap_eV": 0.67, "stable_charges": [1, 0], "further_charges_may_be_stable": true, "transition_levels": [{"charges": "+1/0", "above_valence_band_eV": 0.65, "below_conduction_band_eV": 0.01, "kind": "shallow donor"}]}, "structure": {"cell": {"a": 3.467, "b": 13.276, "c": 12.176}, "sites": [["Ta", "2a", 0, 0, 0], ["Ta", "2b", 0, 0.5, 0.2583], ["Sb", "4d", 0, 0.2009, 0.5314], ["S", "2a", 0, 0, 0.6011], ["S", "4d", 0, 0.1147, 0.8477], ["S", "4d", 0, 0.3072, 0.1767], ["S", "4d", 0, 0.3909, 0.5844]], "relaxed_in": "r²SCAN+rVV10", "starting_structure": "a calculated one from the Alexandria database"}, "ground_state": {"method": "r²SCAN+rVV10", "program": "our DFT code", "energy_above_hull_meV_per_atom": 108, "magnetic_order": "none"}, "notes_on_the_results": {"notes": ["VASP then ran DD-RSH-CAM on two of the defect's structures and on the perfect cell, with the atoms held. Those are the states that were stable in r²SCAN or might become so, and the hybrid hasn't tested any other charge. The valence-band top is the perfect cell's highest level, moved by r²SCAN's step from its k-point to the true top, and the gap of 0.7 eV is DD-RSH-CAM's by our DFT code. These values leave out spin–orbit coupling, which narrows the ground state's gap by 0.02 eV. DD-RSH-CAM's share of exact exchange falls from 100% at short range to 8% at long range, which is the inverse of the crystal's electronic permittivity, and is half way between at 0.4 Å. Where a band edge is made of d levels whose shell isn't full, DD-RSH-CAM's gap can be far too wide: by 1 to 3 eV in the monoxides from MnO to NiO (Liu et al., 2020, J. Phys.: Condens. Matter 32, 015502). In our tests it is 0.7 eV too wide in TiO₂, whose shell is empty, and in LiCoO₂, whose cobalt has no moment, it is 6.5 eV where HSE06 gives 4.2.", "As the Fermi level rises through the gap, the defect's charge goes from +1 to 0. (+1/0) is shallow: no deeper state of its electron was found, and a hydrogen-like model with a calculated band mass of 0.61 free-electron masses binds it by roughly 0.014 eV. No negative state was found to be stable in the gap.", "Counting from the valence-band top, the study from r²SCAN+rVV10's energies, in HSE06's gap of 0.7 eV, has (+1/0) shallow, about 0.014 eV from the conduction-band bottom by a hydrogen-like model.", "At a charge of +1, it has 2 Ta at 2.53 Å, 1 Sb at 2.92 Å and 1 S at 2.92 Å, where S had 2 Ta at 2.48 Å, 1 Sb at 2.60 Å and 1 S at 2.90 Å.", "At a charge of −1 the extra electrons spread widely from each of the search's usual starting structures that settled in PBEsol, whose conduction band lies too low. A DX centre isn't ruled out.", "The remaining notes are on the crystal's structure and ground state.", "In r²SCAN+rVV10, a gap as narrow as this crystal's is often half the real one, or less."]}, "run_times": {"this_property": ["Our DFT code, r²SCAN DFPT permittivity and Born charges with their ground state (11 atoms, 135 k-points, further k-points of its own for the field's response): 71 s on 16 vCPUs (Intel Xeon).", "Our DFT code, RPA@r²SCAN dielectric matrix at one q-point with its ground state (11 atoms, 3 k-points, 1,169 empty bands, 150 eV screening cutoff): 51 s on 16 vCPUs (Intel Xeon).", "Our DFT code, DD-RSH-CAM single point, 2 runs (11 atoms, 81 k-points): 2.0 to 3.4 min each on 16 vCPUs (Intel Xeon).", "Our DFT code, DD-RSH-CAM's screened stand-in single point with band energies (11 atoms, 81 k-points, bands at 6 k-points): 4.8 min on 16 vCPUs (Intel Xeon).", "Our DFT code, r²SCAN single point, 2 runs (11 atoms): 8 s (48 k-points) and 16 s (135 k-points) on 4 vCPUs (AMD EPYC).", "Our DFT code, r²SCAN single point with band energies (11 atoms, 81 k-points, bands at 102 k-points): 15 s on 16 vCPUs (AMD EPYC).", "Our DFT code, r²SCAN single point with band energies, 2 runs (11 atoms, 81 k-points): 17 s (bands at 4 k-points) and 24 s (bands at 41 k-points) on 4 vCPUs.", "Our DFT code, HSE06 single point with band energies (11 atoms, 81 k-points, bands at 7 k-points): 3.1 min on 16 vCPUs (Intel Xeon).", "Our DFT code, HSE06 single point (11 atoms, 81 k-points): 1.7 min on 16 vCPUs (Intel Xeon).", "Our DFT code, r²SCAN DFPT Γ-point phonons, permittivity and Born charges with their ground state (11 atoms, 135 k-points, further k-points of its own for the field's response): 3.1 min on 16 vCPUs (Intel Xeon).", "Our DFT code, r²SCAN DFPT Γ-point phonons with their ground state (11 atoms, 640 k-points): 7.6 min on 16 vCPUs (Intel Xeon).", "pydefect, finite-size charge corrections, 12 runs: 2 to 3 s each on 4 vCPUs (AMD EPYC), summing to 32 s.", "Its runs, timed or not, include those on the perfect crystal, and the semilocal search for the defect's structures."]}}